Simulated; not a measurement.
{"formula": "Sc6NS5", "space_group": "C2/m", "property": "optical response and colour of a metal", "method": {"name": "r²SCAN", "program": "dft", "known_error": "In our tests on 21 metals, its reflectance near 633 nm missed the measured one by 4 percentage points in the median, but by 19 to 28 in copper, TiN and AuAl₂, and in an earlier test by 38 in VN."}, "notes": ["The spectrum is that of independent particles, without local fields or spin–orbit coupling. The free electrons' damping isn't calculated, but taken as 0.1 eV. The transitions between bands are smeared by 0.1 eV, and their lifetimes, which would smooth peaks and dips, are left out.", "A reflectance is a flat surface's at normal incidence, and the colour is that of its mirror reflection in daylight. They and ε are means over polarisations. The film is free-standing and has that mean ε, and the sunlight is AM1.5G. The sphere is far smaller than the wavelength, and a value for a range is a mean over photon energy. The dip is the lowest clear local minimum from 390 to 750 nm, and its place is only rough.", "The lowest plasmon is taken as the first energy at which ε₁ rises through zero with an ε₂ under 2, or under 5 if that zero is sharp. The strongest peak of energy loss can lie far higher. Over 8 eV ε₁ often grazes zero, so the plasmon can be many eV wide, and another zero could have counted. Its energy hasn't been tested against measurement."], "structure": {"cell": {"a": 6.263, "b": 10.847, "c": 6.259, "beta": 109.44}, "sites": [["Sc", "4i", 0.2235, 0, 0.7746], ["Sc", "8j", 0.2235, 0.149, 0.2233], ["N", "2a", 0, 0, 0], ["S", "2d", 0, 0.5, 0.5], ["S", "4g", 0, 0.3336, 0], ["S", "4h", 0, 0.1714, 0.5]], "relaxed_in": "r²SCAN", "starting_structure": "a calculated one from the Alexandria database"}, "values": {"unscreened_plasma_energy_of_free_electrons_eV": 3.7, "least_unscreened_plasma_energy_over_polarisations_eV": 3.33, "polarisation_of_plasmon_and_onset": "in the direction in which the crystal conducts best", "lowest_plasmon_eV": 11.81, "interband_onset_eV": null, "reflectance_percent": {"450 nm": 13, "550 nm": 39, "633 nm": 54, "650 nm": 56}, "permittivity_at_633_nm": {"ε1": -3.7, "ε2": 4.8}, "dip_in_reflectance": {"wavelength_nm": 420, "reflectance_percent": 9}, "interband_ε2": {"0.5 eV": 40, "0.75 eV": 32, "1 eV": 26, "1.25 eV": 14, "1.5 eV": 7.5, "2 eV": 4.5, "3 eV": 1.6, "5 eV": 6.4}, "plasmonic_quality_−ε1/ε2_at_633_nm": 0.78, "colour_CIELAB": {"L*": 69, "a*": 4, "b*": 41, "C*": 41}, "sunlight_absorbed_by_an_opaque_piece_percent": 45, "daylight_through_a_10_nm_film_percent": 68, "width_of_hyperbolic_range_eV": 0.0, "absorption_of_a_small_sphere_in_water_um2_per_um3": {"400 to 700 nm": 36, "700 to 1350 nm": 9.7}, "mean_interband_ε2_from_800_to_2500_nm": 23}, "ground_state": {"method": "r²SCAN", "program": "dft", "energy_above_hull_meV_per_atom": 52, "magnetic_order": "none"}, "notes_on_the_results": {"notes": ["The free electrons' plasma energy is 3.70 eV (4.0 at 7° from a, 3.7 along b and 3.3 nearly perpendicular to the ab plane). The plasmon is given for light polarised in the direction in which the crystal conducts best. That polarisation's ε₁ first rises through zero at 2.49 eV, but with an ε₂ of 2.6 that is too damped to count as a plasmon. With such a loss a zero counts only if its width is under a fifth of its energy, and this one's width is 1.07 eV. The lowest zero that is sharp, or has little loss, is the plasmon at 11.81 eV.", "Up to 8 eV, the mean ε₂ of the transitions between bands has a local peak of 7.8 at 6.1 eV. For light polarised in the direction in which the crystal conducts best, the ε₂ of the transitions between bands is already over 1 at 0.3 eV, the lowest energy that is looked at, so no onset is given. A clear window, in which it stays under 1 just above the plasmon, is looked for only where the plasmon lies under 5 eV.", "At 633 nm, depending on the polarisation, the reflectance runs from 53 to 55%, a contrast of 3 points by the unrounded values.", "Between 0.5 and 5 eV, a small sphere of it in water absorbs with its most prominent peak at 2.18 eV, where its cross-section for each volume is 53 μm² per μm³ and ε is −2.0 + 3.2i for the polarisation that absorbs most. The sphere's plasmon needs ε₁ near −3.5 and a small ε₂.", "From 0.66 eV to 0.81 eV, ε₁ is negative for one polarisation and positive for another, and that is the widest of several such stretches. But to count as hyperbolic it has to be larger in size than ε₂ in both, and no such range is 0.05 eV wide. Within that stretch it comes nearest at 0.72 eV, where ε is −30 + 33i at 18° from a and 3.3 + 35i at 37° from c."]}, "run_times": {"this_property": ["r²SCAN single point with independent-particle optics (12 atoms, 288 k-points, 142 bands, k·p interpolation between the k-points): 43 s on 16 vCPUs (AMD EPYC)."]}}